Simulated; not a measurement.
{"formula": "PbSnS3", "space_group": "Pnma", "property": "Bader charges", "method": {"name": "r²SCAN+rVV10, with Bader's analysis of the density", "program": "our DFT code", "known_error": "In our tests on over 100 crystals, our DFT code's and VASP's mean charges of an element differed by 0.01 e in the median, and by about 0.3 e at most, in perchlorates, where our DFT code's match a calculation with all the electrons."}, "notes": ["A Bader charge is not an oxidation state: in a salt it's usually smaller, and in an alloy it also counts how the atoms share the space.", "Our own script averages the atoms' charges, and gives any maximum of the density on a bond between two like atoms of a non-metal or metalloid to those atoms.", "The values leave out spin–orbit coupling."], "caution": "The crystal's structure or ground state is in some doubt; see the notes after the results.", "structure": {"cell": {"a": 8.783, "b": 3.811, "c": 14.06}, "sites": [["Pb", "4c", -0.0054, 0.25, 0.1729], ["Sn", "4c", 0.1683, 0.25, 0.552], ["S", "4c", 0.0181, 0.25, 0.3947], ["S", "4c", 0.1598, 0.25, 0.9928], ["S", "4c", 0.2852, 0.25, 0.7132]], "relaxed_in": "r²SCAN+rVV10", "starting_structure": "a calculated one from the Materials Project"}, "values": {"mean_charges_e": {"Pb": 1.08, "Sn": 1.69, "S": -0.92}, "mean_basin_volumes_Å3": {"Pb": 24.5, "Sn": 14.6, "S": 26.2}}, "ground_state": {"method": "r²SCAN+rVV10", "program": "our DFT code", "energy_above_hull_meV_per_atom": 0, "magnetic_order": "none"}, "notes_on_the_results": {"notes": ["The remaining notes are on the crystal's structure and ground state.", "Learned potentials relaxed some other structures of this formula and put them higher, and DFT didn't calculate them, so one may still be lower.", "Spin–orbit coupling narrows the gap in r²SCAN+rVV10 little, if at all. In our tests on such compounds of Pb, Bi or Po, that gap was typically 20 to 30% narrower than HSE06's, which may itself be too wide."]}, "run_times": {"this_property": ["Our DFT code, r²SCAN+rVV10 single point with Bader charges (20 atoms, 84 k-points): 19 s on 16 vCPUs (AMD EPYC)."]}}